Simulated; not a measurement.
{"formula": "SrLa2GeN4", "space_group": "Cmcm", "property": "spin–orbit splittings at the band edges", "method": {"name": "r²SCAN with spin–orbit coupling", "program": "dft", "known_error": "In our tests on 11 semiconductors with no atom heavier than tellurium, r²SCAN's split-off energies were typically 5% under the measured ones (in Carrier and Wei, arXiv:cond-mat/0403409), while its gaps are usually too narrow, and its spin splittings have had only one test against measurement (Sakano et al., arXiv:1205.3005)."}, "notes": ["The bands, and so the gap, were made self-consistent with spin–orbit coupling, with no atom moved.", "The crystal has an inversion, which with time reversal keeps every level twofold, so no band's spins are split.", "Coordinates of k are in the reciprocal axes of the conventional cell."], "values": {"r²SCAN_gap_without_the_coupling_eV": 0.82, "r²SCAN_gap_with_the_coupling_eV": 0.77, "valence_top_at": "zone-boundary point k = (0.5, 0.5, 0)", "conduction_bottom_at": "Γ", "valence_spin_splitting_meV": 0, "valence_spin_splitting_coefficient_α_eV_Å": 0, "conduction_spin_splitting_meV": 0, "conduction_spin_splitting_coefficient_α_eV_Å": 0}, "structure": {"cell": {"a": 3.573, "b": 12.433, "c": 12.392}, "sites": [["Sr", "4c", 0, 0.0954, 0.25], ["La", "8f", 0, 0.3698, 0.041], ["Ge", "4c", 0, 0.8173, 0.25], ["N", "4a", 0, 0, 0], ["N", "4c", 0, 0.4093, 0.25], ["N", "8f", 0, 0.266, 0.6287]], "relaxed_in": "r²SCAN", "starting_structure": "a calculated one from the Alexandria database"}, "ground_state": {"method": "r²SCAN", "program": "dft", "energy_above_hull_meV_per_atom": 95, "magnetic_order": "none"}, "notes_on_the_results": {"notes": ["Without the coupling, the valence edge at the zone-boundary point k = (0.5, 0.5, 0) has three levels within 172 meV. With it, the second pair of levels there lies 126 meV lower than the first, and the third 296 meV lower. The closest fit to one threefold level has a split-off energy of 202 meV. That doesn't count as a value, since without the coupling another level lies only 38 meV beyond them, and may be among those pairs.", "Without the coupling, the conduction edge isn't a threefold level that lies clear of the other bands, so it gets no split-off energy.", "The remaining notes are on the crystal's structure and ground state.", "At its size, the gap in r²SCAN is typically 20 to 40% too narrow, by our tests, and can be under half the real one."]}, "run_times": {"this_property": ["r²SCAN+SOC single point with band energies (16 atoms, 80 k-points, with a search for the band edges over many further k-points): 26 s on 16 vCPUs (AMD EPYC)."]}}